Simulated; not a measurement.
{"formula": "NdNi2Si2", "space_group": "I4/mmm", "property": "surface energy and work function", "of": {"face": "(1 0 3)", "termination": "Ni, with Si at 0.37 Å beneath it as cut"}, "method": {"name": "r²SCAN on a slab", "program": "our DFT code", "known_error": "In our r²SCAN tests, work functions were 0.2 eV too low on average and up to 0.7 (37 faces of 16 crystals), and five elements' mean surface energies within 21% of measurement; compounds' are untested."}, "notes": ["The slab has no spin, so any moment that Ni would take up at the face is left out.", "The surface stress is rough: in our test on one face of a metal, it went from 0.8 to 1.9 N/m with the mesh and the thickness.", "The slab is bare and stoichiometric. A learned potential (PET-OMat) chose its cut and starting positions, from which r²SCAN relaxed it. A reconstruction may have been missed, and no other thickness was tried.", "The remaining notes are on the crystal's structure and ground state.", "Nd is calculated as trivalent, with its 4f electrons held in the core, so their moment and levels are left out. Its PAW file is pslibrary's, regenerated with an added f projector that was set by agreement with VASP."], "structure": {"cell": {"a": 4.035, "c": 9.584}, "sites": [["Nd", "2a", 0, 0, 0], ["Ni", "4d", 0, 0.5, 0.25], ["Si", "4e", 0, 0, 0.368]], "relaxed_in": "r²SCAN", "starting_structure": "a measured one from the Crystallography Open Database", "slab": {"atoms": 30, "thickness_A": 15.0, "surface_cell": {"a": 4.04, "b": 7.98, "gamma": 104.6}}}, "values": {"surface_energy_J_per_m2": 1.44, "work_function_eV": 3.9, "tensile_surface_stress_averaged_over_directions_N_per_m": 0.4, "outer_atoms_move_out_from_slab_middle_A": {"Ni": -0.34}}, "ground_state": {"method": "r²SCAN", "program": "our DFT code", "energy_above_hull_meV_per_atom": 0, "magnetic_order_without_4f_moments": "none"}, "notes_on_the_results": {"notes": ["The cut breaks 19.3 Nd–Ni (3.13 Å), 12.8 Nd–Si (3.12 Å), 6.4 Ni–Ni (2.85 Å), 6.4 Ni–Si (2.31 Å) and 3.2 Si–Si (2.53 Å) bonds per nm², for the two new faces together."]}, "run_times": {"this_property": ["The learned potential PET-OMat, first guess at the structure, which DFT may not use (5 atoms): 8 s on 4 vCPUs (AMD EPYC).", "The learned potential PET-OMat, screening and relaxations of candidate slabs, 3 runs (at most 112 atoms): from 37 s (1 face) to 2.6 min (12 faces) on 16 vCPUs (AMD EPYC), summing to 3.9 min.", "Our DFT code, r²SCAN relaxation in a fixed cell, 5 runs (cell with vacuum): from 17 s (15 atoms, 81 k-points, 5 steps) to 65 s (40 atoms, 36 k-points, 5 steps) on 16 vCPUs (AMD EPYC), summing to 3.1 min.", "Our DFT code, r²SCAN single point, 6 runs: from 20 s (10 atoms, 1,372 k-points) to 70 s (30 atoms, 98 k-points, cell with vacuum) on 16 vCPUs, summing to 4.3 min.", "Our DFT code, r²SCAN single point, 4 runs: from 14 s (5 atoms, 14×14×14 k-mesh) to 52 s (5 atoms, 2,548 k-points) on 4 vCPUs (AMD EPYC), summing to 2.5 min.", "Together these used 3.2 vCPU-hours.", "These runs were for 5 cuts of its faces together."]}}